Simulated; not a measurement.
{"formula": "ZrAu4", "space_group": "I4/m", "property": "optical response and colour of a metal", "method": {"name": "r²SCAN", "program": "dft", "known_error": "In our tests on 21 metals, its reflectance near 633 nm missed the measured one by 4 percentage points in the median, but by 19 to 28 in copper, TiN and AuAl₂, and in an earlier test by 38 in VN."}, "notes": ["The spectrum is that of independent particles, without local fields or spin–orbit coupling. The free electrons' damping isn't calculated, but taken as 0.1 eV. The transitions between bands are smeared by 0.1 eV, and their lifetimes, which would smooth peaks and dips, are left out.", "A reflectance is a flat surface's at normal incidence, and the colour is that of its mirror reflection in daylight. They and ε are means over polarisations. The film is free-standing and has that mean ε, and the sunlight is AM1.5G. The sphere is far smaller than the wavelength, and a value for a range is a mean over photon energy.", "r²SCAN puts the filled d bands of Au too high, so any transitions from them begin too low, in a true metal by some tenths of an eV.", "The lowest plasmon is taken as the first energy at which ε₁ rises through zero with an ε₂ under 2, or under 5 if that zero is sharp. The strongest peak of energy loss can lie far higher. Over 8 eV ε₁ often grazes zero, so the plasmon can be many eV wide, and another zero could have counted. Its energy hasn't been tested against measurement."], "caution": "The crystal's structure or ground state is in some doubt; see the notes after the results.", "values": {"unscreened_plasma_energy_of_free_electrons_eV": 3.74, "least_unscreened_plasma_energy_over_polarisations_eV": 3.34, "polarisation_of_plasmon_and_onset": "along c", "lowest_plasmon_eV": 11.74, "interband_onset_eV": null, "reflectance_percent": {"450 nm": 52, "550 nm": 52, "633 nm": 58, "650 nm": 59}, "permittivity_at_633_nm": {"ε1": -1.3, "ε2": 22}, "interband_ε2": {"0.5 eV": 27, "0.75 eV": 23, "1 eV": 22, "1.25 eV": 35, "1.5 eV": 37, "2 eV": 22, "3 eV": 15, "5 eV": 11}, "plasmonic_quality_−ε1/ε2_at_633_nm": 0.06, "colour_CIELAB": {"L*": 78, "a*": 4, "b*": 1, "C*": 5}, "sunlight_absorbed_by_an_opaque_piece_percent": 44, "daylight_through_a_10_nm_film_percent": 23, "width_of_hyperbolic_range_eV": 0.0, "absorption_of_a_small_sphere_in_water_um2_per_um3": {"400 to 700 nm": 14, "700 to 1350 nm": 3.4}, "mean_interband_ε2_from_800_to_2500_nm": 29}, "structure": {"cell": {"a": 6.62, "c": 4.116}, "sites": [["Zr", "2a", 0, 0, 0], ["Au", "8h", 0.2036, 0.3953, 0]], "relaxed_in": "r²SCAN", "starting_structure": "a guess, made by putting other elements into another crystal's structure, and relaxing or resizing it with learned potentials"}, "ground_state": {"method": "r²SCAN", "program": "dft", "energy_above_hull_meV_per_atom": 14, "magnetic_order": "none"}, "notes_on_the_results": {"notes": ["The free electrons' plasma energy is 3.74 eV (3.3 across c and 4.4 along c). The plasmon is given for light polarised along c, where the crystal conducts best. That polarisation's ε₁ first rises through zero at 0.73 eV, but with an ε₂ of 31 that is too damped to count as a plasmon. The lowest zero that is sharp, or has little loss, is the plasmon at 11.74 eV.", "Up to 8 eV, the mean ε₂ of the transitions between bands has local peaks of 38 at 1.4 eV and 15 at 3.9 eV. For light polarised along c, the ε₂ of the transitions between bands is already over 1 at 0.3 eV, the lowest energy that is looked at, so no onset is given. A clear window, in which it stays under 1 just above the plasmon, is looked for only where the plasmon lies under 5 eV.", "At 633 nm, by axis, ε is 2.9 + 23i across c and −9.7 + 20i along c. Depending on the polarisation, it reflects 54% across c and 65% along c, a contrast of 10 points by the unrounded values.", "Between 0.5 and 5 eV, a small sphere of it in water absorbs with its most prominent peak at 3.16 eV, where its cross-section for each volume is 28 μm² per μm³ and ε is −0.44 + 8.7i for the polarisation that absorbs most. By 5 eV that cross-section has risen further, to 49. The sphere's plasmon needs ε₁ near −3.5 and a small ε₂.", "From 1.51 eV to 2.44 eV, ε₁ is negative for one polarisation and positive for another, and that is the widest of several such stretches. But to count as hyperbolic it has to be larger in size than ε₂ in both, and no such range is 0.05 eV wide. Within that stretch it comes nearest at 1.66 eV, where ε is 5.7 + 32i across c and −6.9 + 38i along c.", "The remaining notes are on the crystal's structure and ground state.", "The crystal lies 14 meV per atom above another structure of this formula, one from the Materials Project in space group Pnma."]}, "run_times": {"this_property": ["r²SCAN single point with independent-particle optics (5 atoms, 768 k-points, 384-point k-mesh for the optics, 78 bands, k·p interpolation between the k-points): 84 s on 4 vCPUs (Intel Xeon)."]}}